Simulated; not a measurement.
{"formula": "Ti4PdAg", "space_group": "P4/mmm", "property": "relaxed structure and formation energy", "method": {"name": "r²SCAN", "program": "dft", "known_error": "On alloys and other crystals with few anions or none in our tests, it missed measured formation enthalpies by 0.05 eV per atom and volumes by 1.5% on average. Its competing phases and elements may have used any of our builds. Put on one zero, their energies agreed within 0.13 meV per atom in nine of ten, but about one magnetic run in fifty ended in another state."}, "notes": ["The hull is built from a list of measured and predicted phases of these elements, in the same method. Most of those were relaxed by a learned potential and then loosely by DFT, which in a few left the potential's cell as it was.", "In our tests the cohesive energies of 22 transition metals missed by 0.4 eV per atom on average, and a compound carries its elements' errors in proportion.", "The states at the Fermi level are averaged over about 0.1 eV.", "A label such as Ti1 counts that element's sites, in the structure's order.", "The formation energy is relative to ω-Ti (lower in r²SCAN than its usual form), fcc Pd (ferromagnetic in r²SCAN, unlike the real metal; the moments lower that metal by about 10 meV per Pd atom) and fcc Ag.", "Our list of phases has no other structure of this formula, so none was compared."], "values": {"formation_energy_eV_per_atom": -0.242, "energy_above_hull_meV_per_atom": 6, "cohesive_energy_eV_per_atom": 4.53, "band_gap_eV": 0.0, "states_at_fermi_level_per_eV_per_atom": 0.46, "unenhanced_sommerfeld_coefficient_mJ_per_K2_per_mol_of_atoms": 1.09, "density_g_per_cm3": 6.79, "volume_Å3_per_atom": 16.55, "magnetic_order": "none", "dimensions_of_bonding": 3, "is_polar": false, "nearest_neighbours_Å": {"Ti–Pd": 2.78, "Ti–Ti": 2.8, "Ti–Ag": 2.91}, "neighbours": {"Ti1": "8 Ti (4 at 2.80 and 4 at 2.93 Å) and 4 Ag at 2.91 Å [cuboctahedron]", "Ti2": "4 Pd at 2.78 Å and 8 Ti (4 at 2.80 and 4 at 2.93 Å) [cuboctahedron]", "Pd": "8 Ti at 2.78 Å and 4 Pd at 2.93 Å [cuboctahedron]", "Ag": "8 Ti at 2.91 Å and 4 Ag at 2.93 Å [cuboctahedron]"}, "lowest_mixture_of_other_formulas": [{"formula": "Ti2Pd", "space_group": "I4/mmm", "share_of_atoms": 0.5, "formation_energy_eV_per_atom": -0.453, "structure_is_from": "the Materials Project"}, {"formula": "Ti2Ag", "space_group": "I4/mmm", "share_of_atoms": 0.5, "formation_energy_eV_per_atom": -0.043, "structure_is_from": "the Materials Project"}], "energy_above_that_mixture_meV_per_atom": 6}, "structure": {"cell": {"a": 2.932, "c": 11.552}, "sites": [["Ti", "2g", 0, 0, 0.3229], ["Ti", "2h", 0.5, 0.5, 0.1601], ["Pd", "1a", 0, 0, 0], ["Ag", "1d", 0.5, 0.5, 0.5]], "relaxed_in": "r²SCAN", "before_relaxation": {"source": "a calculated one from the Open Quantum Materials Database", "space_group": "P4/mmm", "cell": {"a": 3.063, "c": 10.518}, "sites": [["Ti", "2g", 0, 0, 0.3211], ["Ti", "2h", 0.5, 0.5, 0.1579], ["Pd", "1a", 0, 0, 0], ["Ag", "1d", 0.5, 0.5, 0.5]]}}, "notes_on_the_results": {"notes": ["DFT reaches this structure both by itself and after a learned potential has taken the relaxation's first steps. No distortion of lower symmetry was looked for, except any that an order of spins or orbitals brings, so the crystal may be unstable against one.", "No lower state came from starting with parallel spins."]}, "run_times": {"relaxation_and_ground_state": ["The learned potential PET-MAD, first guess at the structure, which DFT may not use (6 atoms): 14 s on 4 vCPUs (Intel Xeon).", "r²SCAN single point, 6 runs (6 atoms): from 7 s (324 k-points, light settings) to 17 s (98 k-points, spin-polarised) on 4 vCPUs, summing to 69 s.", "r²SCAN relaxation, 3 runs (6 atoms): from 8 s (243 k-points, 2 steps) to 19 s (392 k-points, 6 steps) on 4 vCPUs (AMD EPYC), summing to 43 s.", "r²SCAN single point with band energies (6 atoms, 484 k-points, bands at 207 k-points): 13 s on 4 vCPUs (Intel Xeon).", "Together these used 9.3 vCPU-minutes."]}}